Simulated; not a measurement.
{"formula": "C7H16N2O4", "space_group": "P2_1", "property": "Bader charges", "method": {"name": "r²SCAN+rVV10, with Bader's analysis of the density", "program": "our DFT code", "known_error": "In our tests on over 100 crystals, our DFT code's and VASP's mean charges of an element differed by 0.01 e in the median, and by about 0.3 e at most, in perchlorates, where our DFT code's match a calculation with all the electrons."}, "notes": ["Sites are numbered by element in the order of the structure's list, and are given only where an element's atoms differ by 0.05 e or more.", "A Bader charge is not an oxidation state: in a salt it's usually smaller, and in an alloy it also counts how the atoms share the space.", "Our own script averages the atoms' charges, and gives any maximum of the density on a bond between two like atoms of a non-metal or metalloid to those atoms.", "The remaining notes are on the crystal's structure and ground state.", "In a crystal of molecules, the gap in r²SCAN+rVV10 was typically 35 to 45% narrower than by G₀W₀ in our tests."], "values": {"mean_charges_e": {"C": 0.59, "H": 0.21, "O": -1.28, "N": -1.19}, "charges_of_unlike_sites_e": {"C1": 0.03, "C2": 0.31, "C3": 0.03, "C4": 1.75, "C5": 1.72, "C6": 0.02, "C7": 0.31, "H1": 0.47, "H2": 0.01, "H3": 0.03, "H4": 0.52, "H5": 0.52, "H6": 0.07, "H7": 0.0, "H8": 0.03, "H9": 0.01, "H10": 0.52, "H11": 0.07, "H12": 0.53, "H13": 0.49, "H14": 0.0, "H15": 0.02, "H16": 0.03}, "mean_basin_volumes_Å3": {"C": 7.1, "H": 5.1, "O": 17.5, "N": 12.9}}, "structure": {"cell": {"a": 5.367, "b": 7.443, "c": 11.79, "beta": 92.54}, "sites": [["C", "2a", 0.1036, 0, 0.1891], ["C", "2a", 0.1365, 0.7505, 0.725], ["C", "2a", 0.1157, 0.1595, 0.2702], ["C", "2a", 0.3596, 0.2213, 0.9333], ["C", "2a", 0.3397, 0.6709, 0.4319], ["C", "2a", 0.3627, 0.9284, 0.167], ["C", "2a", 0.3678, 0.7708, 0.084], ["H", "2a", -0.0156, 0.9894, 0.657], ["H", "2a", -0.0119, 0.8943, 0.2245], ["H", "2a", 0.0144, 0.0414, 0.1081], ["H", "2a", 0.0434, 0.625, 0.128], ["H", "2a", 0.1111, 0.8547, 0.5608], ["H", "2a", 0.198, 0.8025, 0.8081], ["H", "2a", 0.1786, 0.1152, 0.3555], ["H", "2a", 0.2772, 0.6566, 0.6966], ["H", "2a", 0.2524, 0.2568, 0.2414], ["H", "2a", 0.2965, 0.9764, 0.6502], ["H", "2a", 0.273, 0.808, 0.0036], ["H", "2a", 0.2747, 0.4972, 0.0822], ["H", "2a", 0.3045, 0.5885, 0.2123], ["H", "2a", 0.4588, 0.8869, 0.2469], ["H", "2a", 0.4735, 0.0367, 0.1317], ["H", "2a", 0.5081, 0.2163, 0.5075], ["O", "2a", 0.1288, 0.7402, 0.439], ["O", "2a", 0.245, 0.306, 0.0066], ["O", "2a", 0.267, 0.1025, 0.868], ["O", "2a", 0.3951, 0.5521, 0.3609], ["N", "2a", 0.1304, 0.904, 0.6443], ["N", "2a", 0.2391, 0.6121, 0.1299]], "relaxed_in": "r²SCAN+rVV10", "starting_structure": "a measured one from the Crystallography Open Database"}, "ground_state": {"method": "r²SCAN+rVV10", "program": "our DFT code", "energy_above_hull_meV_per_atom": 88, "magnetic_order": "none"}, "notes_on_the_results": {"notes": ["The basins leave out 3% of the cell, where the density is under 0.001 electrons per bohr³."]}, "run_times": {"this_property": ["Our DFT code, r²SCAN+rVV10 single point with Bader charges (58 atoms, 105 k-points): 52 s on 16 vCPUs (Intel Xeon)."]}}